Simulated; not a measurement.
{"title": "On bare bixbyite Sc₂O₃(111), TaCl₅ converts the oxide: one Sc atom leaves with Cl ligands, and the rest of the reagent stays", "sort": "conversion", "process": "A model of a step in thermal atomic layer etching. Materials and reagents are varied systematically, so this pair needn't be a known or workable etch.", "surface": "bare bixbyite Sc₂O₃(111). The reacting atom is one of the top Sc atoms, chosen for its low coordination. It starts with 5 O as neighbours.", "notation": "Each energy is that of its equation's right side less the left, so it's negative where energy is released. What isn't in square brackets is a gas.", "series": [{"series": "On oxides, TaCl₅ converts the oxide: a metal atom leaves with Cl ligands, and the rest of the reagent stays", "what_changes": "the surface", "here": "bare bixbyite Sc₂O₃(111)"}, {"series": "On the (111) face of a bixbyite oxide, TaCl₅ converts the oxide: a metal atom leaves with Cl ligands, and the rest of the reagent stays", "what_changes": "the compound", "here": "Sc₂O₃"}, {"series": "On bare bixbyite Sc₂O₃(111), a reagent converts the oxide: one Sc atom leaves with Cl ligands, and the rest of the reagent stays", "what_changes": "the reagent", "here": "TaCl₅"}], "method": {"slab": "The slab was cut from the crystal, at r²SCAN+rVV10's lattice, as a stoichiometric and nonpolar one whose ending the learned potential PET-MAD chose. Both its sides were relaxed in r²SCAN+rVV10 before its lowest atoms were held. For this record DFT relaxed all but the 34 held atoms of the slab's 120 (Sc₄₈O₇₂), in a periodic cell of 13.88 by 13.88 Å at 60° (1.67 nm²) that is 27.5 Å high.", "dft": "Plane-wave PAW DFT in our DFT code, with a cutoff of 570 eV (around which the plane waves fade out), the Γ point alone, Gaussian smearing of 0.02 eV and a dipole correction. Each gas is one molecule in a box, at the same cutoff. Structures were converged on r²SCAN+rVV10's own forces, to 0.03 eV/Å unless a doubt says otherwise, by our optimiser, in which a learned potential only chooses the next point. Each energy is then a single point with a search for lower electronic states, magnetic ones included. The values in HSE06-D3(BJ), rev-vdW-DF2, RPBE and ωB97M-V are such single points on r²SCAN+rVV10's structures, and not those methods' own minima or saddles. RPBE has no dispersion term, so can put a state that dispersion binds, as it does a large adsorbed molecule, far too high.", "search": "Each changed surface was searched with the potential PET-MAD-S 1.6, learned from r²SCAN without spin, with D3(BJ) added, in 432 relaxations from random starts, short hot dynamics, ligands placed anew and hops of anions. Only forms in which every ligand is whole and bonded to some metal atom or the new centre, and no other metal atom has moved by over 1.6 Å, were counted. Those counts include a deeper search, from new starts and with more moves of anions, for the surface with 1 Ta in place of its Sc atom, and 2 Cl adsorbed. Molecules' shapes and spins were searched with the learned potential OrbMol-v2. DFT relaxed the lowest one or few of each, and its own lowest is given. A lower form may exist."}, "known_errors": ["This sort of step hasn't been checked against measurements on surfaces.", "A search with twice the effort and another seed led DFT to a form of one of the changed surfaces over 0.1 eV lower in 11 of 46 repeated cases (by up to 1.33 eV). Those repeats were made without any deeper search. On halides, slabs with 1.5 to 2.1 times the atoms changed 12 cases' energies by 0.076 eV on average (2.1% of their mean size), and by at most 0.22. VASP, on the same structures and where it found the same total moments, changed 26 cases' energies by 0.035 eV on average (1.3% of their mean size), and by at most 0.18. A finer k-mesh changed 24 cases' energies by 0.007 eV on average (0.2% of their mean size), and by at most 0.08.", "With two or more ligands on the atom, one search alone can miss a far lower form. ", "Molecules and crystals passed our check of the changes between like cases, against measured or tabulated enthalpies, which include the vibrations that these energies lack. r²SCAN+rVV10's mean errors, with their shares of the enthalpies' mean size, were 0.17 eV (5%) for 19 sublimations of halides, 0.10 eV (9%) for 13 gaseous dimers and adducts, 0.31 eV (33%) for 9 gas reactions that each exchange two to four F for Cl (half of it from InF₃ alone) and 0.33 eV (35%) for 4 reactions that form gaseous acetylacetonates. In the first two groups its values mostly lie above the enthalpies. On r²SCAN+rVV10's structures the four shares were 4, 8, 50 and 52% in HSE06-D3(BJ); 11, 10, 39 and 46% in rev-vdW-DF2; 43, 42, 41 and 53% in RPBE; 4, 5, 35 and 24% in ωB97M-V.", "Energies are electronic ones, extrapolated to no smearing, with no zero-point, thermal or entropy terms and no spin–orbit coupling. They hold for this slab and coverage, and the slab's size wasn't varied for this case.", "These are differences between minima. No barrier was calculated, nor any decomposition of the ligands, and each gas is the one written molecule, though some would condense or form larger ones.", "A conversion counts from the free reagent and the bare surface, so it includes the binding of all that stays. The merely adsorbed reagent may lie far lower, so a negative value doesn't show that the oxide is etched."], "values": [{"quantity": "energy of the conversion", "definition": "[the starting surface] + TaCl₅ → [the surface with 1 Ta in place of its Sc atom, and 2 Cl adsorbed] + ScCl₃", "eV": {"r²SCAN+rVV10": -3.46, "HSE06-D3(BJ)": -3.61, "rev-vdW-DF2": -3.03, "RPBE": -2.71, "ωB97M-V": -3.79}, "agreement": "The 4 methods with dispersion agree on the sign, and span 0.76 eV, or 22% of r²SCAN+rVV10's value. RPBE, without dispersion, has the same sign as r²SCAN+rVV10."}], "states": {"about": "All of these are r²SCAN+rVV10's, unless a key names another method. An atom's number is its place in the cell, and a bonded neighbour is any atom within about 1.3 times the sum of the covalent radii. A slab's gap and edges are those of the whole thin slab at its k-points, surface states and underside included, so they aren't the material's own. Where a molecule has no bound empty level, its LUMO is a state of its box. The dipole is the whole cell's, and is positive where its positive end is on top. Numbers differ from state to state. Positions are those of the reacting atom, its ligands and their bonded neighbours, or of the atoms around a vacancy, with the vacuum along +z.", "each": [{"state": "the starting surface", "formula": "Sc₄₈O₇₂", "bonded_neighbours_Å": {"Sc23": "O100 2.03, O74 2.04, O104 2.08, O101 2.09, O83 2.23"}, "bonds_that_tie_it_to_the_surface_Å": {"Sc23": [2.03, 2.04, 2.08, 2.09, 2.23]}, "bader_charges_e": {"Sc23": 2.08}, "gap_eV": {"r²SCAN+rVV10": 4.13, "HSE06-D3(BJ)": 5.11}, "band_edges_from_the_vacuum_eV": {"r²SCAN+rVV10": {"highest_filled": -6.4, "lowest_empty": -2.27}, "HSE06-D3(BJ)": {"highest_filled": -7.08, "lowest_empty": -1.97}}, "dipole_e_Å": 0.0, "positions_Å": "Sc23 18.87 11.12 12.78; O74 19.23 11.01 10.78; O83 17.01 12.08 12.01; O100 17.41 9.79 13.26; O101 19.23 13.15 13.15; O104 20.63 10.08 13.15"}, {"state": "TaCl₅", "formula": "TaCl₅", "bonded_neighbours_Å": {"Ta1": "Cl5 2.27, Cl4 2.27, Cl6 2.27, Cl2 2.32, Cl3 2.32"}, "bader_charges_e": {"Ta1": 2.56, "Cl6": -0.5}}, {"state": "the surface with 1 Ta in place of its Sc atom, and 2 Cl adsorbed", "formula": "Sc₄₇TaO₇₂Cl₂", "other_starts_relaxed_by_dft_lie_higher_by_eV": [0.04, 0.21, 0.21], "bonded_neighbours_Å": {"Ta120": "O99 1.89, O100 1.91, O73 1.91, O103 1.93, O82 2.13"}, "bonds_that_tie_it_to_the_surface_Å": {"Ta120": [1.89, 1.91, 1.91, 1.93, 2.13]}, "ligands'_bonds_to_metal_atoms_Å": ["Cl: Cl121–Sc30 2.94, Cl121–Sc36 2.68, Cl121–Sc41 2.75", "Cl: Cl122–Sc22 2.70, Cl122–Sc26 2.66, Cl122–Sc47 3.00"], "bader_charges_e": {"Ta120": 2.91, "Cl121": -0.78, "Cl122": -0.78, "sum over the ligands": -1.56}, "gap_eV": {"r²SCAN+rVV10": 4.21, "HSE06-D3(BJ)": 5.18}, "band_edges_from_the_vacuum_eV": {"r²SCAN+rVV10": {"highest_filled": -7.06, "lowest_empty": -2.85}, "HSE06-D3(BJ)": {"highest_filled": -7.75, "lowest_empty": -2.57}}, "dipole_e_Å": -0.6, "positions_Å": "Sc22 15.56 10.74 12.82; Sc26 17.23 14.06 12.64; Sc30 15.95 16.94 12.38; Sc36 20.85 7.93 12.64; Sc41 24.56 8.15 12.82; Sc47 13.62 13.80 12.41; O73 19.27 10.99 10.82; O82 17.12 11.98 11.91; O99 17.59 9.89 13.32; O100 19.23 12.92 13.21; O103 20.52 10.17 13.12; Ta120 18.90 11.11 12.70; Cl121 22.63 7.02 14.43; Cl122 15.63 12.90 14.43"}, {"state": "ScCl₃", "formula": "ScCl₃", "bonded_neighbours_Å": {"Sc1": "Cl3 2.27, Cl4 2.28, Cl2 2.28"}, "bader_charges_e": {"Sc1": 1.98, "Cl2": -0.66, "Cl3": -0.66, "Cl4": -0.66}, "homo_lumo_gap_eV": {"r²SCAN+rVV10": 4.29, "HSE06-D3(BJ)": 5.26}, "positions_Å": "Sc1 7.65 8.09 7.70; Cl2 9.84 8.27 7.10; Cl3 6.17 7.08 6.30; Cl4 6.94 8.92 9.69"}]}, "run_times": ["r²SCAN+rVV10 relaxation in our DFT code, with the learned potential PET-MAD choosing the steps, 5 runs (120 to 122 atoms): 40 to 88 s each on 16 vCPUs (AMD EPYC, Intel Xeon).", "r²SCAN+rVV10 single point in our DFT code, with a search for lower electronic states, 5 runs (120 to 122 atoms): 96 to 539 s each on 16 vCPUs (AMD EPYC, Intel Xeon).", "search for low forms with the learned potential PET-MAD and D3(BJ), 4 runs (122 atoms): 1,220 to 4,020 s each on 16 vCPUs (AMD EPYC, Intel Xeon).", "search for low forms with the learned potential PET-MAD and D3(BJ) (120 atoms): 2,030 s on 32 vCPUs (Intel Xeon).", "rev-vdW-DF2 single point in our DFT code, with a search for lower electronic states, 2 runs (120 to 122 atoms): 44 to 106 s each on 16 vCPUs (AMD EPYC, Intel Xeon).", "RPBE single point in our DFT code, with a search for lower electronic states, 2 runs (120 to 122 atoms): 34 to 52 s each on 16 vCPUs (AMD EPYC).", "HSE06-D3(BJ) single point in our DFT code, with a search for lower electronic states (120 atoms): 22 s on one H200.", "ωB97M-V single point in our DFT code, with a search for lower electronic states (120 atoms): 44 s on one H200.", "search for a molecule's low forms with the learned potential OrbMol-v2, 2 runs (4 to 6 atoms): 12 to 16 s each on 8 vCPUs (AMD EPYC, Intel Xeon).", "r²SCAN+rVV10 relaxation of a molecule in our DFT code, with the learned potential OrbMol-v2 choosing the steps, 2 runs (4 to 6 atoms): 13 to 29 s each on 16 vCPUs (AMD EPYC).", "r²SCAN+rVV10 single point of a molecule in our DFT code, with a search for lower electronic states, 2 runs (4 to 6 atoms): 41 to 105 s each on 8 vCPUs (AMD EPYC).", "rev-vdW-DF2 single point of a molecule in our DFT code, with a search for lower electronic states, 2 runs (4 to 6 atoms): 23 to 66 s each on 8 vCPUs (AMD EPYC).", "RPBE single point of a molecule in our DFT code, with a search for lower electronic states, 2 runs (4 to 6 atoms): 10 to 36 s each on 8 vCPUs (AMD EPYC).", "HSE06-D3(BJ) single point of a molecule in our DFT code, with a search for lower electronic states (6 atoms): 8 s on one H200.", "ωB97M-V single point of a molecule in our DFT code, with a search for lower electronic states (6 atoms): 14 s on one H200.", "HSE06-D3(BJ) single point in our DFT code, with a search for lower electronic states (122 atoms): 25 s on one H100.", "ωB97M-V single point in our DFT code, with a search for lower electronic states (122 atoms): 52 s on one H100.", "HSE06-D3(BJ) single point of a molecule in our DFT code, with a search for lower electronic states (4 atoms): 28 s on 8 vCPUs (AMD EPYC).", "ωB97M-V single point of a molecule in our DFT code, with a search for lower electronic states (4 atoms): 59 s on 8 vCPUs (AMD EPYC)."]}